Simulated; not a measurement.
{"formula": "TbSeBr", "space_group": "Pmmn", "property": "refractive index and optical absorption", "method": {"name": "r²SCAN+rVV10 by independent particles, moved to HSE06's gap, without excitons, local fields, phonons or spin–orbit coupling", "program": "our DFT code", "known_error": "We have no test with 4f electrons held in the core, and in our tests on 54 other crystals with direct gaps over 1.2 eV, it missed the refractive index measured below the gap by 3% on average."}, "notes": ["Local fields would lower the index and the absorption most for light polarised perpendicular to its layers. In our tests on four layered semiconductors, that index less the one within the layers was 0.2 to 0.6 too high, so a large birefringence may be half the real one, and a small one many times too small or of the wrong sign. The 4f electrons of Tb are held in the core, so every transition from or to them is missing, and the real crystal can absorb light below these onsets.", "The onsets share the error of HSE06's gap. In our tests on six semiconductors with 4f electrons in the core, HSE06's gap was narrower than the measured one, mostly an edge of absorption, by 0.35 eV on average and by up to 0.6.", "The remaining notes are on the crystal's structure and ground state.", "Tb is calculated as trivalent, with its 4f electrons held in the core, so their moment and levels are left out. Its PAW file is pslibrary's, regenerated with an added f projector that was set by agreement with VASP.", "The gap in r²SCAN+rVV10 is usually too narrow, but the 4f levels that are left out, above all Pr's and Tb's, can really lie inside a wide gap, and make the real one narrower still."], "values": {"refractive_index_at_long_wavelengths": 2.23, "electronic_permittivity": 4.98, "refractive_index_at_589_nm": 2.35, "refractive_index_at_589_nm_by_polarisation": {"along a": 2.34, "along b": 2.49, "along c": 2.22}, "birefringence_at_long_wavelengths": 0.193, "birefringence_at_589_nm": 0.265, "abbe_number": 13, "onset_of_direct_absorption_at_1_per_μm_eV": 3.76, "onset_above_band_gap_eV": 0.58, "onset_of_direct_absorption_at_10_per_μm_eV": 3.83, "direct_absorption_at_589_nm_per_μm": 0, "efficiency_of_an_ideal_solar_cell_0.5_μm_thick_by_direct_absorption_percent": 0.6}, "structure": {"origin_choice": 2, "cell": {"a": 4.126, "b": 5.637, "c": 7.937}, "sites": [["Tb", "2a", 0.25, 0.25, 0.1464], ["Se", "2b", 0.25, 0.75, 0.105], ["Br", "2b", 0.25, 0.75, 0.6118]], "relaxed_in": "r²SCAN+rVV10", "starting_structure": "a calculated one, made by putting other elements into a structure from the Materials Project or the Crystallography Open Database and relaxing it with the learned potential PET-OMat"}, "ground_state": {"method": "r²SCAN+rVV10", "program": "our DFT code", "energy_above_hull_meV_per_atom": 8, "magnetic_order_without_4f_moments": "none"}, "notes_on_the_results": {"notes": ["Every transition is moved up by 0.51 eV, which makes the least direct gap 3.18 eV, as in HSE06. That is also its band gap.", "The transition across r²SCAN+rVV10's least direct gap, at Γ, is forbidden or nearly so: its Kane energy 2|p|²/m is under 0.01 eV. The first transition at that point whose mean Kane energy is 1 eV or more lies 0.65 eV higher.", "Direct absorption that is under 1 per μm, but can still matter in a thick piece, begins at the least direct gap of 3.18 eV.", "Some polarisation reaches 1 per μm at 3.75 eV, and at 3.85 eV all of them do, a spread of 0.11 eV. By axis, it is first reached at 3.75 eV along a, 3.77 eV along b and 3.85 eV along c.", "Up to 10 eV, the mean ε₂, smoothed by 0.1 eV, has peaks of 7.0 at 4.2 eV, 5.8 at 6.3 eV and 6.9 at 7.7 eV.", "Sunlight (AM1.5G) offers 1.1 mA/cm² above the band gap of 3.18 eV, of which a film 500 nm thick on a mirror, with no reflection at its front, absorbs 0.2. With only the radiative loss of a perfect absorber with that gap, a film's efficiency would be 0.6%."]}, "run_times": {"this_property": ["Our DFT code, HSE06 single point with band energies (6 atoms, 64 k-points, bands at 1 k-point): 36 s on 16 vCPUs (Intel Xeon 6975P-C).", "Our DFT code, r²SCAN+rVV10 single point with independent-particle optics (6 atoms, 96 k-points, 48-point k-mesh for the optics, 77 bands, k·p interpolation between the k-points): 56 s on 4 vCPUs (Intel Xeon).", "Our DFT code, r²SCAN+rVV10 single point with independent-particle optics (6 atoms, 96 k-points, 1 k-point for the optics, 25 empty bands): 19 s on 4 vCPUs (Intel Xeon).", "Together these used 15 vCPU-minutes."]}}